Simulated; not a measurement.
{"material": "amorphous W₆₄Fe₁₈P₁₁N₇", "nominal_atomic_percent": {"Fe": 18.0, "N": 7.0, "P": 11.0, "W": 64.0}, "how_its_cells_were_made": "The learned potential PET-OMat-S 1.0 cooled 6 melts of about 100 atoms (starting temperature 4200 to 4500 K) at 91 to 98 K/ps, with its pressure corrected to DFT's, to 45% of their starting temperature, and then to 300 K in a few ps. VASP, in r²SCAN at one k-point, with collinear spin from a ferromagnetic start, then relaxed each glass's atoms and volume at 0 K. Springs keep nitrogen atoms from pairing while a cell is hot, so a real melt might lose that nitrogen as gas. So fast a quench leaves more disorder than a real glass has, and the composition may really crystallise or unmix.", "cell": "Number 2 of 6. One cell's values scatter about the glass's.", "atoms_in_the_cell": {"Fe": 18, "N": 7, "P": 11, "W": 64}, "structure": {"method": "A learned potential's quench, relaxed in r²SCAN by VASP.", "cubic_cell_side_angstrom": 11.264, "positions_angstrom": {"Fe": [[2.37, 0.95, 9.07], [9.85, 2.32, 3.01], [6.37, 8.46, 3.33], [8.76, 4.47, 3.43], [1.75, 2.0, 4.74], [4.64, 7.89, 10.27], [8.76, 5.13, 8.47], [7.61, 2.79, 7.8], [9.82, 10.26, 10.37], [10.12, 11.11, 7.85], [5.72, 1.34, 9.16], [10.18, 7.46, 9.02], [6.81, 6.72, 8.54], [3.79, 0.63, 5.42], [3.8, 3.09, 8.47], [7.43, 6.33, 4.68], [4.41, 5.65, 8.99], [3.56, 11.23, 2.94]], "N": [[5.2, 10.06, 3.23], [0.51, 4.28, 0.05], [10.78, 10.14, 5.49], [4.47, 3.8, 6.79], [0.59, 8.13, 10.01], [10.17, 6.73, 0.95], [3.6, 1.74, 3.81]], "P": [[5.81, 5.95, 10.79], [7.75, 2.39, 2.38], [5.98, 8.81, 8.75], [4.02, 0.84, 7.66], [11.11, 9.94, 1.25], [6.25, 6.22, 2.81], [8.39, 8.48, 10.57], [2.07, 5.01, 9.0], [0.94, 0.6, 7.32], [0.6, 3.15, 3.07], [8.46, 8.24, 4.49]], "W": [[1.48, 10.53, 4.97], [10.35, 6.38, 4.67], [6.36, 11.07, 4.74], [1.72, 4.76, 1.62], [2.15, 8.55, 0.09], [0.45, 0.54, 2.74], [0.5, 6.95, 2.42], [8.83, 3.17, 10.42], [6.5, 4.07, 9.47], [5.27, 2.22, 2.58], [4.62, 6.44, 4.73], [8.14, 2.13, 5.07], [2.64, 2.25, 1.98], [9.96, 2.61, 7.57], [1.73, 0.07, 0.24], [8.81, 6.92, 2.44], [10.94, 4.32, 9.43], [8.21, 0.74, 9.11], [9.97, 4.63, 1.24], [10.7, 3.72, 5.09], [1.9, 9.34, 2.64], [6.63, 10.35, 10.62], [0.8, 9.89, 9.09], [8.57, 6.07, 10.78], [6.99, 4.53, 1.23], [6.5, 8.3, 6.05], [3.21, 6.11, 11.19], [8.46, 4.56, 6.08], [8.77, 0.09, 3.37], [4.51, 3.67, 0.04], [5.77, 2.2, 6.44], [8.87, 7.14, 6.81], [4.23, 0.86, 0.23], [2.67, 10.03, 7.19], [3.23, 7.14, 2.54], [9.11, 0.8, 0.67], [4.26, 4.75, 2.5], [2.09, 3.02, 10.44], [6.49, 11.04, 1.96], [1.94, 7.56, 5.33], [10.65, 0.99, 5.42], [4.39, 9.55, 1.14], [0.43, 6.39, 10.98], [2.0, 7.44, 8.52], [8.7, 10.24, 5.84], [3.89, 3.43, 4.89], [6.43, 4.01, 4.18], [5.89, 5.28, 6.73], [1.82, 5.03, 4.35], [11.2, 8.63, 6.74], [3.05, 5.35, 6.81], [5.98, 10.7, 7.28], [6.72, 1.9, 0.1], [8.3, 9.35, 8.28], [11.24, 2.35, 0.72], [0.07, 5.62, 7.07], [3.87, 10.13, 9.57], [1.26, 3.09, 7.21], [10.58, 9.16, 3.67], [4.11, 9.22, 4.77], [8.72, 9.48, 1.51], [11.09, 1.3, 9.66], [6.62, 7.76, 0.89], [4.27, 7.85, 7.3]]}}, "density": {"method": "The volume that VASP's r²SCAN gave after the learned potential's quench.", "known_error": "Against 31 measured amorphous metals it was 3% high on average, and its root-mean-square error in a change was 9%.", "g_per_cm3": 15.3}}